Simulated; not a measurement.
{"formula": "Ni9Zn2Ge", "space_group": "P4/mmm", "property": "magnetic ground state among collinear orders", "method": {"name": "r²SCAN", "program": "dft", "known_error": "On metals of V to Ni other than oxides and halides in our tests, it told rightly whether a magnet has a net moment or is an antiferromagnet in 82 of 96, made strong magnets' net moments 14% too large on average, and gave moments to 13 of 22 that have no magnetic order. Its competing phases and elements may have used any of our builds. Put on one zero, their energies agreed within 0.13 meV per atom in nine of ten, but about one magnetic run in fifty ended in another state."}, "notes": ["The moments are spins alone, and a site's is that within a sphere whose radius is about 0.4 of its atom's shortest bond.", "A label such as Ni1 counts that element's sites, in the structure's order.", "Moments that are too large can reverse the polarisation's sign, as they do in iron.", "In our tests r²SCAN made most magnetic metals' net moments too large, a few by over half. A weak moment can be several times too large, and even a large one may not be real."], "caution": "Some of these results are doubtful; see the notes after them.", "values": {"magnetic_order": "ferromagnetic", "kind_of_order_is_decided_in_this_method": true, "net_moment_μB_per_formula_unit": 3.46, "magnetisation_T": 0.3, "site_moments_μB": {"Ni1": 0.31, "Ni2": 0.54, "Ni3": 0.52, "Ni4": 0.38}, "spin_polarisation_at_fermi_level_percent": -61, "list_of_orders": [{"order": "parallel spins", "energy_meV_per_magnetic_atom": 0}, {"order": "spins opposed in all of the Ni4–Ni4 pairs at 3.50 Å (0.5 μB on only 2/3 of the Ni)", "energy_meV_per_magnetic_atom": 22}, {"order": "spins opposed in half of the Ni2–Ni2 pairs at 2.50 Å (0.2 μB on only 5/9 of the Ni)", "energy_meV_per_magnetic_atom": 35}]}, "structure": {"cell": {"a": 3.536, "c": 10.59}, "sites": [["Ni", "1a", 0, 0, 0], ["Ni", "2e", 0, 0.5, 0.5], ["Ni", "2g", 0, 0, 0.3323], ["Ni", "4i", 0, 0.5, 0.1655], ["Zn", "2h", 0.5, 0.5, 0.3341], ["Ge", "1c", 0.5, 0.5, 0]], "relaxed_in": "r²SCAN", "starting_structure": "a calculated one from the Alexandria database"}, "ground_state": {"method": "r²SCAN", "program": "dft", "energy_above_hull_meV_per_atom": 17}, "notes_on_the_results": {"notes": ["By their coarse meshes of k-points, the list's energies can be several meV off.", "The polarisation is averaged over about 0.1 eV, and is negative since it favours the minority spin.", "This is the lowest state found from 19 collinear starts. The list's distances and energies, per Ni, are from rougher runs with fewer k-points, on the structure relaxed from parallel spins. With the two compared states relaxed and with the full k-points, the best other state lies 22 meV per Ni higher. The list leaves out the state without moments, which lies at +37."]}}